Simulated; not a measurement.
{"formula": "TiNiRhIn", "space_group": "F-43m", "property": "relaxed structure and formation energy", "method": {"name": "r²SCAN", "program": "dft", "known_error": "On magnetic metals in our tests, it missed measured formation enthalpies by 0.08 eV per atom and volumes by 2% on average. Its competing phases and elements may have used any of our builds. Put on one zero, their energies agreed within 0.13 meV per atom in nine of ten, but about one magnetic run in fifty ended in another state."}, "notes": ["A learned potential took the relaxation's first steps, and DFT finished it. No distortion of lower symmetry was looked for, except any that an order of spins or orbitals brings, so the crystal may be unstable against one.", "The hull is built from a list of measured and predicted phases of these elements, in the same method. Most of those were relaxed by a learned potential and then loosely by DFT, which in a few left the potential's cell as it was.", "In our tests the cohesive energies of 22 transition metals missed by 0.4 eV per atom on average, and a compound carries its elements' errors in proportion.", "The states at the Fermi level are averaged over about 0.1 eV.", "Our list of phases has no other structure of this formula, so none was compared.", "r²SCAN can give a metal moments that are too large, or that the real one lacks, and can choose the wrong order."], "values": {"formation_energy_eV_per_atom": -0.525, "energy_above_hull_meV_per_atom": 67, "cohesive_energy_eV_per_atom": 4.82, "band_gap_eV": 0.0, "states_at_fermi_level_per_eV_per_atom": 0.34, "unenhanced_sommerfeld_coefficient_mJ_per_K2_per_mol_of_atoms": 0.8, "density_g_per_cm3": 9.05, "volume_Å3_per_atom": 14.88, "magnetic_order": "antiferromagnetic", "kind_of_order_is_decided_in_this_method": true, "net_moment_μB_per_formula_unit": 0.0, "dimensions_of_bonding": 3, "is_polar": false, "nearest_neighbours_Å": {"Ni–In": 2.68, "Ti–Ni": 2.68, "Ti–Rh": 2.68}, "neighbours": {"Ti": "4 Ni at 2.68 Å, 4 Rh at 2.68 Å and 6 In at 3.10 Å", "Ni": "4 In at 2.68 Å, 4 Ti at 2.68 Å and 6 Rh at 3.10 Å", "Rh": "4 Ti at 2.68 Å, 4 In at 2.68 Å and 6 Ni at 3.10 Å", "In": "4 Ni at 2.68 Å, 4 Rh at 2.68 Å and 6 Ti at 3.10 Å"}, "lowest_mixture_of_other_formulas": [{"formula": "Ti2Rh3In2", "space_group": "R-3m", "share_of_atoms": 0.515, "formation_energy_eV_per_atom": -0.731, "structure_is_from": "Alexandria"}, {"formula": "TiNi3", "space_group": "P6_3/mmc", "share_of_atoms": 0.294, "formation_energy_eV_per_atom": -0.465, "structure_is_from": "the Materials Project"}, {"formula": "RhIn3", "space_group": "P4_2/mnm", "share_of_atoms": 0.118, "formation_energy_eV_per_atom": -0.392, "structure_is_from": "the Materials Project"}, {"formula": "Ti2Ni2In", "space_group": "P4_2/mnm", "share_of_atoms": 0.073, "formation_energy_eV_per_atom": -0.444, "structure_is_from": "the Materials Project"}], "energy_above_that_mixture_meV_per_atom": 67}, "structure": {"cell": {"a": 6.198}, "sites": [["Ti", "4a", 0, 0, 0], ["Ni", "4c", 0.25, 0.25, 0.25], ["Rh", "4d", 0.75, 0.75, 0.75], ["In", "4b", 0.5, 0.5, 0.5]], "relaxed_in": "r²SCAN", "before_relaxation": {"source": "a calculated one from the Open Quantum Materials Database", "space_group": "F-43m", "cell": {"a": 6.226}, "sites": [["Ti", "4a", 0, 0, 0], ["Ni", "4c", 0.25, 0.25, 0.25], ["Rh", "4d", 0.75, 0.75, 0.75], ["In", "4b", 0.5, 0.5, 0.5]]}}, "notes_on_the_results": {"notes": ["The formation energy is relative to ω-Ti (lower in r²SCAN than its usual form), ferromagnetic fcc Ni, fcc Rh and tetragonal In."]}, "run_times": {"relaxation_and_ground_state": ["The learned potential PET-OMat, first guess at the structure, which DFT may not use (4 atoms): 10 s on 4 vCPUs (AMD EPYC).", "r²SCAN single point, 10 runs: from 6 s (4 atoms, 8×8×8 k-mesh, light settings) to 34 s (8 atoms, 256 k-points, spin-polarised, light settings) on 4 vCPUs (Intel Xeon), summing to 2.2 min.", "r²SCAN single point (8 atoms, 2,048 k-points, spin-polarised): 30 s on 16 vCPUs (Intel Xeon).", "r²SCAN relaxation, 4 runs (4 atoms): from 7 s (9×9×9 k-mesh, 2 steps) to 32 s (15×15×15 k-mesh, 4 steps) on 4 vCPUs (Intel Xeon), summing to 71 s.", "r²SCAN single point with band energies (8 atoms, 2,048 k-points, bands at 180 k-points, spin-polarised): 27 s on 16 vCPUs (Intel Xeon).", "Together these used 29 vCPU-minutes."]}}